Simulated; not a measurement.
{"title": "The residual resistivity of Al3Sc (L12) with Cl on sites of Al, 2.9 for each 100 of all its sites, which is 4% of its Al sites", "composition, at.%": {"Sc": 25.0, "Al": 72.1, "Cl": 2.9}, "the perfect crystal": "Al3Sc (L12), Pm-3m (221)", "series": ["The residual resistivity of Al3Sc (L12) with Cl on sites of Al", "The residual resistivity of Al3Sc (L12) with defects, about 3 for each 100 of all the crystal's sites", "The residual resistivity of aluminides with Cl on sites of Al, about 3 for each 100 of all the crystal's sites"], "method": "The Kubo–Greenwood formula, summed by our own script on the levels and velocities of plane-wave PAW DFT in VASP 6.6.1, in r²SCAN, PBEsol and LDA, all on structures that PBEsol relaxed at 400 eV on 2×2×2 k-points. Each method has one self-consistent run on each cell, on 8 other inequivalent k-points, at 400 eV, with a Gaussian smearing of 0.1 eV and the PBE PAW datasets Al, Cl and Sc_sv. The runs have no spin, and no moments were tried. A periodic cell conducts perfectly by itself, so each one's conductivity, as a mean over directions, was summed with an added scattering rate η of 0.1 to 0.5 eV (a Lorentzian's half width), and fitted to 1/(ρ + aη) + cη. The result is the cells' mean ρ, and the extrapolation is our own. The atoms are at rest, so it leaves out phonons, as well as grain boundaries, surfaces, spin–orbit coupling and localisation beyond the cell.", "structures found by": "Three supercells of different shapes each had 52 Sc and 156 Al sites. In each, 6 random Al atoms were replaced by Cl. Each cell was shaken and relaxed on the learned potential PET-MAD, and PBEsol then relaxed its atoms and its cell. The disorder is frozen in, and wasn't annealed. We didn't calculate whether the crystal would hold so much, or would hold it in this form, so a real film may instead have other defects, clusters or a second phase.", "our tests": "We compared about 680 of our results with about 3 defects for each 100 sites, in PBEsol, with the dilute limit by another method and program, which they needn't match exactly. In hosts with ample carriers, about 530 defects with no spin gave a median of 0.99 times that limit, with four fifths between 0.78 and 1.22 times, and all between 0.3 and 2.5. Another 70 weak scatterers, whose limit is under 5 µΩ·cm, gave 0.8 to 2.3 times, and 34 that were run with spin 0.2 to 1.9. In semimetals and other hosts with few carriers, 46 gave 0.1 to 3.3 times. That leaves out the cases that we call unresolved and ten whose guests lay in another place, and no larger amount was compared. The functionals share these errors, so their spread is no bound on them.", "lab check": "This method narrowly passed its lab check on crystals. r²SCAN (or PBEsol, for three with moments) was off by a factor of 1.32 on average, where our limit for passing is 1.35, against the measured residual resistivities of 21 crystals with 2 to 26% of vacancies or solutes. It gave 0.6 to 1.3 times the measured value, but 3.5 times for one nitride whose perfect crystal is unstable. It put in the right order all ten pairs that differ only in amount, and whose measured values differ by over 20%. None had interstitials or exchanged atoms, and none was of NiAl, TiN, Ru, Mo, Rh or Ir.", "results": {"r²SCAN": {"the residual resistivity, in µΩ·cm": 48.8, "the same from each cell alone, µΩ·cm": [50.8, 50.2, 45.3], "the same from η of 0.2 to 0.6 eV, µΩ·cm": 54.2, "the same for the perfect crystal, which should give zero, µΩ·cm": 0.2, "states at the Fermi level, per eV and atom": 0.33, "the perfect crystal's states there": 0.29}, "PBEsol": {"the residual resistivity, in µΩ·cm": 48.5, "the same from each cell alone, µΩ·cm": [49.8, 51.3, 44.5], "the same from η of 0.2 to 0.6 eV, µΩ·cm": 54.1, "the same for the perfect crystal, which should give zero, µΩ·cm": 0.3, "states at the Fermi level, per eV and atom": 0.36, "the perfect crystal's states there": 0.31}, "LDA": {"the residual resistivity, in µΩ·cm": 48.7, "the same from each cell alone, µΩ·cm": [50.1, 51.5, 44.6], "the same from η of 0.2 to 0.6 eV, µΩ·cm": 54.4, "the same for the perfect crystal, which should give zero, µΩ·cm": 0.3, "states at the Fermi level, per eV and atom": 0.36, "the perfect crystal's states there": 0.31}}, "the methods' range, as % of their mean": 1, "the resistivity over the number of defects for each 100 of all the sites, µΩ·cm": {"r²SCAN": 17, "PBEsol": 17, "LDA": 17}, "each element's rough share of the states at the Fermi level within the atoms' spheres, in r²SCAN, %": {"Sc": 67, "Al": 30, "Cl": 3}, "the relaxed cells, in PBEsol": {"density, g/cm³": 3.07, "the perfect crystal's density, g/cm³": 3.09, "swelling over the perfect crystal with as many sites, % by volume (unsure by 0.5 points or more)": 1.2, "the largest principal strain of any cell against the perfect crystal, at equal volumes, % (unsure by up to 2 points)": 0.4, "rms move of the atoms from their sites, Å": 0.1, "shortest and typical distance from an atom of the first element to the nearest of the second, Å": {"Cl–Cl": [2.94, 4.38], "Cl–Sc": [2.58, 2.68], "Cl–Al": [2.37, 2.54], "Sc–Sc": [3.9, 4.06], "Sc–Al": [2.76, 2.86], "Al–Al": [2.7, 2.84]}}, "the first cell": {"vectors, Å": [[0.002, 8.153, -12.315], [0.008, 12.259, 8.229], [16.327, 0.008, 0.003]], "atoms, Å": [["Al", 0.01, 10.2, -10.27], ["Al", 2.05, 8.13, -10.25], ["Al", 2.05, 2.06, 0.0], ["Al", 0.02, 6.12, -2.08], ["Al", 2.05, 4.11, -2.06], ["Al", 2.06, 6.1, -4.14], ["Al", 0.02, 6.15, 2.04], ["Al", 2.04, 4.11, 2.04], ["Al", 2.05, 6.18, -0.01], ["Al", 0.0, 10.18, -6.21], ["Al", 2.06, 8.18, -6.17], ["Al", 2.05, 10.2, -8.23], ["Al", 16.27, 10.26, -2.2], ["Al", 2.05, 8.07, -2.18], ["Al", 2.07, 10.22, -4.12], ["Al", 0.03, 10.2, 2.07], ["Al", 2.02, 8.16, 2.1], ["Al", 0.13, 10.2, 6.31], ["Al", 2.05, 16.28, -6.14], ["Al", 2.0, 10.21, 4.15], ["Al", 16.33, 14.28, -6.22], ["Al", 2.05, 12.19, -6.24], ["Al", 2.04, 6.14, 4.07], ["Al", 2.07, 12.22, -2.01], ["Al", 0.03, 14.26, 2.07], ["Al", 2.04, 12.26, 2.14], ["Al", 2.09, 14.23, 0.06], ["Al", 0.03, 2.05, -2.04], ["Al", 2.06, 12.27, 6.21], ["Al", 2.06, 14.29, 4.13], ["Al", 16.33, 18.37, -2.03], ["Al", 2.15, 16.49, -1.95], ["Al", 2.08, 18.33, -4.07], ["Al", 0.01, 6.11, -6.16], ["Al", 2.07, 16.31, 2.08], ["Al", 2.06, 6.13, -8.17], ["Al", 4.08, 10.21, -10.27], ["Al", 6.13, 8.17, -10.26], ["Al", 6.12, 2.06, 0.0], ["Al", 4.1, 6.13, -2.06], ["Al", 6.12, 4.1, -2.05], ["Al", 6.13, 6.12, -4.1], ["Al", 4.08, 6.15, 2.04], ["Al", 6.11, 4.1, 2.05], ["Al", 6.11, 6.14, 0.0], ["Al", 4.1, 10.21, -6.17], ["Al", 6.13, 8.16, -6.17], ["Al", 6.12, 10.2, -8.22], ["Al", 4.24, 10.21, -2.19], ["Al", 6.15, 8.16, -2.05], ["Al", 6.17, 10.21, -4.14], ["Al", 4.12, 10.22, 2.15], ["Al", 6.12, 8.16, 2.07], ["Al", 6.17, 10.21, 0.02], ["Al", 4.08, 10.21, 6.2], ["Al", 6.12, 16.33, -6.14], ["Al", 6.13, 10.21, 4.15], ["Al", 4.08, 14.3, -6.19], ["Al", 6.12, 12.24, -6.17], ["Al", 6.11, 6.14, 4.11], ["Al", 4.24, 14.29, -1.93], ["Al", 6.18, 12.25, -2.03], ["Al", 6.11, 14.29, -4.09], ["Al", 4.1, 14.28, 2.09], ["Al", 6.14, 12.27, 2.1], ["Al", 6.17, 14.29, 0.04], ["Al", 4.08, 2.05, -2.04], ["Al", 6.13, 12.26, 6.19], ["Al", 6.13, 14.3, 4.14], ["Al", 4.14, 18.39, -2.01], ["Al", 6.16, 16.34, -2.01], ["Al", 6.13, 18.38, -4.08], ["Al", 4.1, 6.12, -6.16], ["Al", 6.14, 16.33, 2.08], ["Al", 6.13, 6.11, -8.21], ["Al", 8.16, 10.21, -10.27], ["Al", 10.19, 8.17, -10.26], ["Al", 10.19, 2.07, 0.01], ["Al", 8.15, 6.13, -2.05], ["Al", 10.2, 4.11, -2.04], ["Al", 10.2, 6.12, -4.11], ["Al", 8.14, 6.12, 2.07], ["Al", 10.19, 4.09, 2.05], ["Al", 10.19, 6.16, 0.0], ["Al", 8.16, 10.2, -6.19], ["Al", 10.2, 8.15, -6.19], ["Al", 10.2, 10.2, -8.23], ["Al", 8.22, 10.21, -2.05], ["Al", 10.19, 8.15, -2.08], ["Al", 10.16, 10.2, -4.2], ["Al", 8.13, 10.2, 2.12], ["Al", 10.19, 8.05, 2.16], ["Al", 8.18, 10.22, 6.2], ["Al", 10.19, 16.32, -6.13], ["Al", 10.24, 10.22, 4.12], ["Al", 8.16, 14.28, -6.15], ["Al", 10.19, 12.24, -6.18], ["Al", 10.18, 14.26, -8.19], ["Al", 8.16, 14.29, -2.03], ["Al", 10.2, 12.26, -2.08], ["Al", 10.19, 14.29, -4.09], ["Al", 8.17, 14.31, 2.1], ["Al", 10.21, 12.4, 2.19], ["Al", 10.21, 14.27, 0.01], ["Al", 8.15, 2.06, -2.04], ["Al", 10.19, 12.29, 6.21], ["Al", 10.19, 14.33, 4.17], ["Al", 8.16, 18.37, -2.03], ["Al", 10.21, 16.32, -2.04], ["Al", 10.18, 18.38, -4.05], ["Al", 8.17, 6.12, -6.16], ["Al", 10.21, 16.32, 2.09], ["Al", 10.2, 6.11, -8.21], ["Al", 12.24, 10.21, -10.27], ["Al", 14.29, 8.15, -10.27], ["Al", 14.29, 2.09, 0.04], ["Al", 12.24, 6.12, -2.07], ["Al", 14.29, 4.1, -2.05], ["Al", 14.3, 6.09, -4.13], ["Al", 12.24, 6.13, 2.06], ["Al", 14.29, 4.12, 2.05], ["Al", 14.31, 6.18, -0.01], ["Al", 12.24, 10.19, -6.2], ["Al", 14.29, 8.16, -6.18], ["Al", 14.28, 10.2, -8.24], ["Al", 12.16, 10.2, -2.28], ["Al", 14.3, 8.04, -2.18], ["Al", 14.27, 10.19, -4.15], ["Al", 12.36, 10.23, 2.25], ["Al", 14.31, 8.1, 2.04], ["Al", 12.13, 10.23, 6.29], ["Al", 14.29, 16.25, -6.04], ["Al", 12.22, 14.27, -6.17], ["Al", 14.26, 12.21, -6.21], ["Al", 14.28, 6.15, 4.1], ["Al", 12.27, 14.32, -2.06], ["Al", 14.27, 12.34, -2.2], ["Al", 14.22, 14.24, -4.24], ["Al", 12.24, 14.3, 2.12], ["Al", 14.29, 12.31, 2.11], ["Al", 14.22, 14.26, 0.17], ["Al", 12.23, 2.08, -2.02], ["Al", 14.29, 12.4, 6.3], ["Al", 14.29, 14.29, 4.13], ["Al", 12.21, 18.4, -2.04], ["Al", 14.18, 16.48, -2.04], ["Al", 14.3, 18.38, -4.12], ["Al", 12.25, 6.11, -6.17], ["Al", 14.3, 16.34, 2.08], ["Al", 14.29, 6.11, -8.2], ["Cl", 2.28, 10.27, -0.4], ["Cl", 15.94, 14.67, -1.94], ["Cl", 1.91, 13.95, -3.62], ["Cl", 10.81, 10.25, 0.47], ["Cl", 13.8, 10.23, -0.36], ["Cl", 14.27, 10.19, 4.47], ["Sc", 0.02, 8.15, -12.3], ["Sc", 0.01, 4.05, -4.12], ["Sc", 0.01, 4.12, -0.01], ["Sc", 0.0, 8.14, -8.22], ["Sc", 0.01, 8.17, -4.14], ["Sc", 0.03, 8.26, -0.04], ["Sc", 16.29, 8.21, 4.14], ["Sc", 16.33, 12.25, -8.24], ["Sc", 0.02, 12.22, -4.21], ["Sc", 16.32, 12.17, 0.04], ["Sc", 16.3, 12.24, 4.18], ["Sc", 0.05, 16.24, -4.04], ["Sc", 0.03, 16.31, 0.03], ["Sc", 4.09, 8.16, -12.3], ["Sc", 4.1, 4.08, -4.1], ["Sc", 4.08, 4.11, 0.0], ["Sc", 4.1, 8.17, -8.21], ["Sc", 4.11, 8.16, -4.12], ["Sc", 4.07, 8.23, 0.0], ["Sc", 4.07, 8.18, 4.13], ["Sc", 4.09, 12.24, -8.23], ["Sc", 4.08, 12.29, -4.11], ["Sc", 4.12, 12.2, 0.04], ["Sc", 4.09, 12.25, 4.17], ["Sc", 4.12, 16.32, -4.07], ["Sc", 4.11, 16.32, 0.04], ["Sc", 8.15, 8.17, -12.3], ["Sc", 8.15, 4.1, -4.1], ["Sc", 8.16, 4.1, 0.01], ["Sc", 8.16, 8.15, -8.22], ["Sc", 8.17, 8.15, -4.13], ["Sc", 8.16, 8.16, 0.02], ["Sc", 8.17, 8.17, 4.13], ["Sc", 8.15, 12.23, -8.22], ["Sc", 8.16, 12.26, -4.12], ["Sc", 8.19, 12.25, 0.04], ["Sc", 8.18, 12.26, 4.15], ["Sc", 8.15, 16.33, -4.09], ["Sc", 8.19, 16.33, 0.03], ["Sc", 12.23, 0.03, 0.01], ["Sc", 12.24, 4.08, -4.09], ["Sc", 12.24, 4.13, 0.01], ["Sc", 12.24, 8.15, -8.22], ["Sc", 12.23, 8.14, -4.15], ["Sc", 12.25, 8.14, -0.03], ["Sc", 12.26, 8.17, 4.14], ["Sc", 12.24, 12.24, -8.23], ["Sc", 12.22, 12.24, -4.14], ["Sc", 12.27, 12.31, -0.02], ["Sc", 12.26, 12.27, 4.2], ["Sc", 12.24, 16.34, -4.1], ["Sc", 12.25, 16.32, 0.03]]}, "run_times": ["relaxations with the learned potential PET-MAD, and not DFT, 4 runs (208 atoms): 33 to 57 s each on 4 vCPUs (AMD EPYC, Intel Xeon).", "PBEsol relaxation, in VASP, 5 runs (208 atoms): 578 to 5,486 s each on 32 vCPUs (AMD EPYC, Intel Xeon).", "r²SCAN single point with optical matrix elements, in VASP, 6 runs (208 atoms): 1,644 to 2,748 s each on 32 vCPUs (AMD EPYC).", "PBEsol single point with optical matrix elements, in VASP, 6 runs (208 atoms): 1,026 to 2,211 s each on 32 vCPUs (AMD EPYC, Intel Xeon).", "LDA single point with optical matrix elements, in VASP, 6 runs (208 atoms): 1,323 to 1,856 s each on 32 vCPUs (AMD EPYC, Intel Xeon)."]}